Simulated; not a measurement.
{"formula": "CuMnGaSe3", "space_group": "Cm", "property": "Bader charges", "method": {"name": "r²SCAN, with Bader's analysis of the density", "program": "our DFT code", "known_error": "In our tests on over 100 crystals, our DFT code's and VASP's mean charges of an element differed by 0.01 e in the median, and by about 0.3 e at most, in perchlorates, where our DFT code's match a calculation with all the electrons."}, "notes": ["Sites are numbered by element in the order of the structure's list, and are given only where an element's atoms differ by 0.05 e or more.", "A Bader charge is not an oxidation state: in a salt it's usually smaller, and in an alloy it also counts how the atoms share the space.", "Our own script averages the atoms' charges, and gives any maximum of the density on a bond between two like atoms of a non-metal or metalloid to those atoms.", "The remaining notes are on the crystal's structure and ground state.", "r²SCAN can choose the wrong magnetic order, or give one to a crystal that really has none."], "caution": "The crystal's structure or ground state is in some doubt; see the notes after the results.", "structure": {"cell": {"a": 13.312, "b": 3.984, "c": 5.724, "beta": 115.42}, "sites": [["Cu", "2a", 0, 0, 0], ["Mn", "2a", 0.3331, 0, 0.3249], ["Ga", "2a", 0.6611, 0, 0.6381], ["Se", "2a", 0.1585, 0, 0.8938], ["Se", "2a", 0.5013, 0, 0.2332], ["Se", "2a", 0.8334, 0, 0.5933]], "relaxed_in": "r²SCAN", "starting_structure": "a calculated one, made by putting other elements into a structure from the Materials Project or the Crystallography Open Database and relaxing it with the learned potential PET-OMat"}, "values": {"mean_charges_e": {"Cu": 0.42, "Mn": 1.11, "Ga": 1.07, "Se": -0.87}, "charges_of_unlike_sites_e": {"Se1": -0.84, "Se2": -0.83, "Se3": -0.93}, "mean_basin_volumes_Å3": {"Cu": 15.3, "Mn": 15.3, "Ga": 14.9, "Se": 30.5}}, "ground_state": {"method": "r²SCAN", "program": "our DFT code", "energy_above_hull_meV_per_atom": 22, "magnetic_order": "antiferromagnetic"}, "notes_on_the_results": {"notes": ["The remaining notes are on the crystal's structure and ground state.", "Without a U, the gap in r²SCAN of a compound with moments on an open d shell can be several times too narrow."]}, "run_times": {"this_property": ["Our DFT code, r²SCAN single point with Bader charges (12 atoms, 160 k-points, spin-polarised): 53 s on 16 vCPUs (AMD EPYC)."]}}